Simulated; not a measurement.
{"formula": "La2Ir2Cu", "space_group": "C2/c", "property": "optical response and colour of a metal", "method": {"name": "r²SCAN", "program": "dft", "known_error": "In our tests on 21 metals, its reflectance near 633 nm missed the measured one by 4 percentage points in the median, but by 19 to 28 in copper, TiN and AuAl₂, and in an earlier test by 38 in VN."}, "notes": ["The spectrum is that of independent particles, without local fields or spin–orbit coupling. The free electrons' damping isn't calculated, but taken as 0.1 eV. The transitions between bands are smeared by 0.1 eV, and their lifetimes, which would smooth peaks and dips, are left out.", "A reflectance is a flat surface's at normal incidence, and the colour is that of its mirror reflection in daylight. They and ε are means over polarisations. The film is free-standing and has that mean ε, and the sunlight is AM1.5G. The sphere is far smaller than the wavelength, and a value for a range is a mean over photon energy.", "r²SCAN puts the filled d bands of Cu too high, so any transitions from them begin too low, in a true metal by some tenths of an eV. r²SCAN misplaces the f levels of La, so the transitions from or to them are unreliable.", "The lowest plasmon is taken as the first energy at which ε₁ rises through zero with an ε₂ under 2, or under 5 if that zero is sharp. The strongest peak of energy loss can lie far higher. Over 8 eV ε₁ often grazes zero, so the plasmon can be many eV wide, and another zero could have counted. Its energy hasn't been tested against measurement."], "values": {"unscreened_plasma_energy_of_free_electrons_eV": 2.84, "least_unscreened_plasma_energy_over_polarisations_eV": 2.5, "polarisation_of_plasmon_and_onset": "in the direction in which the crystal conducts best", "lowest_plasmon_eV": 12.28, "interband_onset_eV": null, "reflectance_percent": {"450 nm": 51, "550 nm": 52, "633 nm": 53, "650 nm": 53}, "permittivity_at_633_nm": {"ε1": 4.4, "ε2": 22}, "interband_ε2": {"0.5 eV": 40, "0.75 eV": 36, "1 eV": 29, "1.25 eV": 27, "1.5 eV": 27, "2 eV": 22, "3 eV": 17, "5 eV": 9.2}, "colour_CIELAB": {"L*": 77, "a*": 0, "b*": 1, "C*": 1}, "sunlight_absorbed_by_an_opaque_piece_percent": 45, "daylight_through_a_10_nm_film_percent": 22, "width_of_hyperbolic_range_eV": 0.0, "absorption_of_a_small_sphere_in_water_um2_per_um3": {"400 to 700 nm": 13, "700 to 1350 nm": 4.4}, "mean_interband_ε2_from_800_to_2500_nm": 31}, "structure": {"cell": {"a": 9.822, "b": 5.578, "c": 8.224, "beta": 107.08}, "sites": [["La", "8f", 0.1475, 0.1486, 0.1499], ["Ir", "8f", 0.1318, 0.3555, 0.5196], ["Cu", "4e", 0, 0.6306, 0.25]], "relaxed_in": "r²SCAN", "starting_structure": "a calculated one from the Alexandria database"}, "ground_state": {"method": "r²SCAN", "program": "dft", "energy_above_hull_meV_per_atom": 46, "magnetic_order": "none"}, "notes_on_the_results": {"notes": ["The free electrons' plasma energy is 2.84 eV (3.2 nearly perpendicular to the bc plane, 2.8 at 3° from c and 2.5 along b). The plasmon is given for light polarised in the direction in which the crystal conducts best. That polarisation's ε₁ first rises through zero at 0.58 eV, but with an ε₂ of 48 that is too damped to count as a plasmon. The lowest zero that is sharp, or has little loss, is the plasmon at 12.28 eV.", "For light polarised in the direction in which the crystal conducts best, the ε₂ of the transitions between bands is already over 1 at 0.3 eV, the lowest energy that is looked at, so no onset is given. A clear window, in which it stays under 1 just above the plasmon, is looked for only where the plasmon lies under 5 eV.", "At 633 nm, by axis, ε is −0.59 + 22i at 30° from c, 6.5 + 25i at 47° from a and 7.1 + 20i along b. Depending on the polarisation, the reflectance runs from 49 to 56%, a contrast of 7 points.", "The absorption of a small sphere of it in water has no strong, clear peak between 0.5 and 5 eV, but rises to 61 μm² per μm³ by 5 eV. The sphere's plasmon needs ε₁ near −3.5 and a small ε₂.", "From 1.62 eV to 3.63 eV, ε₁ is negative for one polarisation and positive for another, and that is the widest of several such stretches. But to count as hyperbolic it has to be larger in size than ε₂ in both, and no such range is 0.05 eV wide. Within that stretch it comes nearest at 2.24 eV, where ε is −3.5 + 19i at 6° from c and 7.3 + 19i along b.", "The remaining notes are on the crystal's structure and ground state.", "Another structure of this formula, one from Alexandria in space group Immm, lies 15 meV per atom below the crystal."]}, "run_times": {"this_property": ["r²SCAN single point with independent-particle optics (10 atoms, 300 k-points, 206 bands, k·p interpolation between the k-points): 93 s on 16 vCPUs (AMD EPYC)."]}}